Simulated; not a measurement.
{"formula": "Ba3CaF8", "space_group": "I4/mmm", "property": "refractive index and optical absorption", "method": {"name": "r²SCAN by independent particles, moved to HSE06's gap, without excitons, local fields, phonons or spin–orbit coupling", "program": "dft", "known_error": "In our tests on 54 crystals with direct gaps over 1.2 eV, it missed the refractive index measured below the gap by 3% on average, while Abbe numbers were about a quarter too high, and absorption near the edge was often only half the measured."}, "notes": ["The onsets rest on HSE06's gap, which is too narrow in such halides, and leave out excitons, which lower a real edge and so take back part of that error. In our tests on five, that gap lay from 1.5 eV under the measured edge of absorption to 0.3 above it.", "Coordinates of k are in the reciprocal axes of the conventional cell.", "The remaining notes are on the crystal's structure and ground state.", "The gap of a halide in r²SCAN is typically 25 to 35% too narrow, by our tests."], "structure": {"cell": {"a": 6.019, "c": 11.979}, "sites": [["Ba", "2a", 0, 0, 0], ["Ba", "4d", 0, 0.5, 0.25], ["Ca", "2b", 0, 0, 0.5], ["F", "16m", 0.2343, 0.2343, 0.382]], "relaxed_in": "r²SCAN", "starting_structure": "a calculated one from the Alexandria database"}, "values": {"refractive_index_at_long_wavelengths": 1.5, "electronic_permittivity": 2.25, "refractive_index_at_589_nm": 1.51, "birefringence_at_long_wavelengths": 0.0, "birefringence_at_589_nm": 0.0, "abbe_number": 94, "onset_of_direct_absorption_at_1_per_μm_eV": 8.78, "onset_above_band_gap_eV": 0.27, "onset_of_direct_absorption_at_10_per_μm_eV": 9.74, "direct_absorption_at_589_nm_per_μm": 0, "efficiency_of_an_ideal_solar_cell_0.5_μm_thick_by_direct_absorption_percent": 0.0}, "ground_state": {"method": "r²SCAN", "program": "dft", "energy_above_hull_meV_per_atom": 38, "magnetic_order": "none"}, "notes_on_the_results": {"notes": ["Every transition is moved up by 1.45 eV, which makes the least direct gap 8.73 eV, as in HSE06. The band gap in HSE06 is 8.51 eV, and without phonons nothing is absorbed between the two.", "The transition across r²SCAN's least direct gap, at the zone-boundary point k = (0, 0, 1), is forbidden or nearly so: its Kane energy 2|p|²/m is under 0.01 eV. The first transition at that point whose mean Kane energy is 1 eV or more lies 1.98 eV higher.", "The polarisations' onsets lie close together: their spread, from where one reaches 1 per μm to where all do, is 0.01 eV.", "Up to 16 eV, the mean ε₂, smoothed, has peaks of 3.8 at 12.1 eV, 1.9 at 14.4 eV and 1.6 at 15.3 eV."]}, "run_times": {"this_property": ["HSE06 single point with band energies (12 atoms, 3×3×3 k-mesh, bands at 6 k-points): 14 s on 16 vCPUs (AMD EPYC).", "r²SCAN single point with independent-particle optics, 2 runs (12 atoms, 75 k-points): 6 s (1 k-point for the optics, 52 empty bands) and 92 s (70 empty bands) on 4 vCPUs (AMD EPYC).", "Together these used 10 vCPU-minutes."]}}